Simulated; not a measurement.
{"formula": "ScPd9Zn2", "space_group": "P4/mmm", "property": "electric field gradients and quadrupole couplings", "method": {"name": "r²SCAN", "program": "our DFT code", "known_error": "In our tests on 74 crystals, 83 quadrupole couplings of various elements lay typically 10% from the measured ones, and within 25% four times in five, though small ones can be far off."}, "notes": ["The gradients are for atoms at rest. Vzz is the tensor's principal value of largest size. A coupling is the size of eQVzz/h, for the isotope's tabulated quadrupole moment Q (Stone, IAEA, INDC(NDS)-0833, 2021). A site's number counts its element's sites in the structure's order."], "caution": "Some of these results are doubtful; see the notes after them.", "values": {"sites": {"Sc": {"Vzz_1e21_V_per_m2": -0.36, "asymmetry": 0.0, "Vzz_axis": "along c", "isotope": "45Sc", "quadrupole_coupling_size_MHz": 1.9, "highest_NQR_line_MHz": 0.406}, "Pd1": {"Vzz_1e21_V_per_m2": -11.0, "asymmetry": 0.0, "isotope": "105Pd", "quadrupole_coupling_size_MHz": 176, "highest_NQR_line_MHz": 52.8}, "Pd2": {"Vzz_1e21_V_per_m2": -0.62, "asymmetry": 0.22, "isotope": "105Pd", "quadrupole_coupling_size_MHz": 9.86, "highest_NQR_line_MHz": 2.93}, "Pd3": {"Vzz_1e21_V_per_m2": -1.31, "asymmetry": 0.0, "isotope": "105Pd", "quadrupole_coupling_size_MHz": 21.0, "highest_NQR_line_MHz": 6.29}, "Pd4": {"Vzz_1e21_V_per_m2": -4.52, "asymmetry": 0.05, "isotope": "105Pd", "quadrupole_coupling_size_MHz": 72.2, "highest_NQR_line_MHz": 21.6}, "Zn": {"Vzz_1e21_V_per_m2": 0.02}}}, "structure": {"cell": {"a": 3.904, "c": 11.764}, "sites": [["Sc", "1a", 0, 0, 0], ["Pd", "1c", 0.5, 0.5, 0], ["Pd", "2e", 0, 0.5, 0.5], ["Pd", "2h", 0.5, 0.5, 0.3346], ["Pd", "4i", 0, 0.5, 0.1724], ["Zn", "2g", 0, 0, 0.3401]], "relaxed_in": "r²SCAN", "starting_structure": "a calculated one from the Alexandria database"}, "ground_state": {"method": "r²SCAN", "program": "our DFT code", "energy_above_hull_meV_per_atom": 46, "magnetic_order": "none"}, "notes_on_the_results": {"notes": ["At Sc, a coarser mesh of k-points changes the gradient by 5%.", "The gradient at Pd1, Pd2, Pd3 and Pd4 is what is left of large parts that cancel. In our repeats of gradients over 0.3 × 10²¹ V/m² that passed our other checks, our DFT code's and VASP's sizes differed by over a quarter at 3 of 36 sites of Pd and 12 of 55 of Pt.", "At Pd1, Pd2, Pd3, Pd4 and Zn, a coarser mesh of k-points may change the gradient by up to a quarter, or by 0.04 × 10²¹ V/m² where it is small.", "At Zn the asymmetry comes out as 0.00, and 67Zn's coupling and highest NQR line as 0.066 and 0.02 MHz. Only Vzz is given as a value, and it shows only that the gradient is near zero, since in a metal so small a one may be mostly the k-mesh's noise."]}, "run_times": {"this_property": ["Our DFT code, r²SCAN single point with electric field gradients (12 atoms, 1,024 k-points): 19 s on 16 vCPUs (Intel Xeon).", "Our DFT code, r²SCAN single point with electric field gradients (12 atoms, 486 k-points): 55 s on 4 vCPUs (Intel Xeon).", "Together these used 8.7 vCPU-minutes."]}}